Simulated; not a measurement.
{"material": "amorphous SiO₂/largely crystalline HfO₂ with an oxide layer of 50% Ba and 50% Sr", "family": "dipole layers between amorphous silica and largely crystalline hafnia", "design": {"dopant": "Ba", "codopant": "Sr", "share": 50}, "added_cations_1e14_per_cm2": {"Ba": 3.63, "Sr": 3.63}, "method": "Learned potentials made this structure. NEP89 quenched the two films, and PET-MAD relaxed them, and then, with every mass set to 25 u, melted the middle of the stack at 5000 K, held it at 3200 K for 4.5 ps, cooled it to 1400 K in 9 ps and then to 100 K, and relaxed it. r²SCAN at 500 eV (PAW, Γ point, dipole correction) then relaxed it for up to 12 steps, towards 0.12 eV/Å. Atoms tagged 0 stayed where the potentials put them, and those tagged 2 moved as one body. The undoped stacks' and crystalline oxides' values were calculated beforehand in the DFT code, with the same PAW files. A threshold shift is the vacuum step of a blank, which is the same stack with a layer of HfO₂, less this stack's.", "check_against_measurements": "This method missed its check: for six elements, differences between mean shifts were 0.32 V off, where 0.25 was allowed and predicting no change gives 0.44. That supports a large change's direction, and not its size. The other quantities are unchecked. No measured shift was compared for Ba. Measured with Sr alone, in other stacks: the most negative of five caps of unknown dose (Kirsch et al., Applied Physics Letters, 2008), whose shifts were 0.25 to 0.6 V in size (Sivasubramani et al., VLSI Symposium 2007).", "limits": "There is no silicon channel, gate metal or fixed charge, and the layer was put at the interface by hand. The potentials have no explicit long-range electrostatics. PET-MAD's energies favour large dipoles more than r²SCAN's do, so it probably exaggerates differences between layers. The slab's free faces can set its gap. The melt's height is fixed by an assumed volume for each oxide, which the added thickness mostly repeats.", "note": "This is one small glass. Its step scatters from glass to glass by 0.6 to 1.2 V, depending on the layer, so only the mean of many is a prediction. A state's shares are as the DFT code divides it among the atoms, and another division would give other shares.", "zero_of_the_shifts": "The blank only adds HfO₂ to HfO₂, which should shift nothing, yet its vacuum step lies 0.26 ± 0.05 V from that of the stack with no layer, for an unknown cause. So the zero of these shifts is unsure by about that much, and those from the blank were mostly more negative than the measured ones.", "threshold_shift_of_all_cells_V": {"mean": -1.174, "standard_error": 0.09, "cells": 127, "mean_from_the_stack_with_no_layer": -0.912}, "r2SCAN": {"vacuum_step_hafnia_less_silica_eV": 0.34, "slab_gap_eV": 3.85, "highest_filled_state_shares": {"O": 0.95, "Si": 0.0, "Hf": 0.04, "Sr": 0.0, "Ba": 0.0}, "lowest_empty_state_shares": {"O": 0.67, "Si": 0.22, "Hf": 0.01, "Sr": 0.05, "Ba": 0.04}, "threshold_shift_V": -1.967, "largest_force_left_eV_per_angstrom": 0.159, "dopants": {"Ba": {"effective_coordination_number": 5.7, "oxygen_bond_angstrom": 2.731, "share_of_its_oxygens_on_Si": 0.35, "share_of_its_oxygens_on_Hf": 0.74}, "Sr": {"effective_coordination_number": 5.74, "oxygen_bond_angstrom": 2.573, "share_of_its_oxygens_on_Si": 0.73, "share_of_its_oxygens_on_Hf": 0.45}}, "Si_O_Si_bridges": 41, "oxygens_on_one_Si": 14, "O_O_bonds": 0}, "structure_from_the_learned_potentials": {"cell_angstrom": [10.5, 10.5, 30.0], "elements": "O O O Si O Si Si Si O O O O O O Si O Si Si O O O O O O Si O Si O O Si Si Si O Si O O O Si Si O O O O O O O O Si O O O Si O Si O O O O O O Si O Si O Si O Si O Si O Si O O O O O O O Hf O O O O O O Hf Hf Hf O Hf O Hf O O Hf O O O O O O O O O O Hf O O Hf O O O O Hf O Hf Hf O O O O Hf O Hf O O Hf O O O Hf Hf O O Hf Hf Hf Hf O Hf Hf O O Hf O Sr O Sr O O Ba Sr O O Ba O Ba Sr O Ba", "tags": "1010001111111110011110001100010101011111001110111010111000000010011100001121121121221222111112221212112112221122111122222121122111112122222122211111111111111111", "positions_angstrom": [[5.659, 7.341, 11.673], [4.009, 0.845, 6.051], [2.156, 0.824, 14.294], [4.506, 9.771, 6.166], [3.148, 3.468, 6.518], [2.521, 4.906, 7.115], [3.569, 4.803, 10.025], [8.819, 2.982, 9.562], [7.925, 1.71, 16.906], [10.377, 5.92, 11.151], [7.082, 1.316, 12.614], [1.097, 9.75, 12.117], [2.569, 5.604, 11.012], [7.702, 6.196, 10.511], [6.159, 0.438, 13.715], [4.399, 2.02, 8.411], [7.486, 9.611, 6.357], [3.873, 1.753, 9.95], [4.856, 1.188, 14.262], [2.847, 0.52, 10.312], [8.65, 7.346, 12.723], [7.993, 0.663, 6.216], [10.472, 0.589, 6.6], [8.596, 8.468, 5.943], [5.189, 8.907, 11.588], [5.142, 5.169, 10.286], [9.773, 7.464, 6.499], [3.448, 8.718, 5.455], [9.188, 4.302, 8.628], [0.546, 1.022, 14.418], [3.411, 1.947, 7.114], [7.558, 3.302, 17.167], [0.634, 7.739, 5.609], [10.176, 3.119, 12.348], [2.069, 1.305, 7.772], [10.419, 1.645, 13.025], [1.459, 6.305, 13.358], [9.047, 6.885, 11.261], [1.248, 5.539, 11.99], [7.389, 2.91, 10.363], [2.666, 6.396, 6.407], [0.243, 10.16, 8.996], [5.876, 9.578, 12.858], [3.247, 3.224, 10.384], [1.148, 3.903, 12.395], [9.349, 5.873, 6.426], [5.76, 9.628, 10.218], [2.231, 9.602, 11.025], [9.483, 8.287, 10.468], [8.902, 1.745, 8.494], [5.125, 1.628, 10.967], [9.834, 4.478, 7.14], [1.677, 8.407, 9.98], [6.404, 2.459, 11.597], [9.894, 2.834, 10.765], [1.863, 9.152, 7.295], [10.144, 7.732, 8.076], [6.03, 9.548, 5.584], [9.42, 3.087, 6.334], [0.948, 4.583, 7.289], [9.185, 1.55, 6.894], [3.348, 5.159, 8.472], [6.094, 6.48, 10.349], [7.209, 9.273, 7.92], [2.166, 7.961, 6.18], [7.074, 10.414, 14.931], [0.162, 8.574, 9.371], [5.804, 3.623, 12.498], [1.078, 0.036, 7.656], [4.611, 9.432, 7.764], [5.838, 8.989, 8.718], [5.655, 7.423, 9.107], [10.222, 9.534, 18.342], [0.227, 2.363, 18.617], [1.714, 4.392, 24.493], [6.856, 9.514, 18.159], [4.5, 9.735, 16.399], [4.152, 0.883, 24.543], [3.408, 1.172, 15.97], [0.025, 7.793, 20.934], [1.749, 2.645, 22.536], [9.558, 6.43, 18.944], [1.712, 0.892, 24.489], [6.965, 7.886, 24.494], [5.658, 1.042, 20.877], [5.59, 4.386, 23.02], [0.342, 4.388, 23.017], [8.258, 6.135, 24.117], [1.979, 0.612, 17.307], [7.12, 2.665, 20.431], [3.479, 5.168, 19.964], [8.666, 6.528, 20.695], [3.585, 8.957, 11.702], [4.155, 4.385, 24.544], [5.59, 0.884, 23.021], [9.403, 0.888, 24.545], [0.19, 2.037, 15.647], [1.751, 9.636, 22.535], [3.101, 3.13, 15.646], [9.406, 4.387, 24.543], [2.248, 7.82, 19.253], [1.214, 5.472, 18.326], [9.721, 2.64, 22.727], [6.665, 3.239, 18.555], [8.045, 8.416, 20.476], [8.256, 9.635, 24.119], [9.726, 9.64, 22.73], [4.473, 2.635, 22.73], [6.316, 9.713, 20.156], [7.104, 6.103, 19.515], [7.0, 6.137, 22.534], [9.724, 6.137, 22.724], [0.528, 4.682, 20.835], [1.849, 6.122, 20.296], [5.456, 7.915, 20.936], [6.324, 0.309, 16.792], [8.255, 2.637, 24.12], [4.475, 9.634, 22.727], [7.001, 9.631, 22.536], [6.965, 4.389, 24.49], [1.714, 7.886, 24.487], [0.048, 0.937, 17.353], [1.751, 6.134, 22.531], [0.586, 7.538, 17.794], [0.377, 0.646, 20.93], [4.475, 6.134, 22.727], [0.339, 0.89, 23.02], [8.605, 4.046, 20.362], [8.082, 0.64, 20.138], [5.783, 4.226, 20.945], [9.626, 9.787, 20.329], [10.123, 4.228, 19.032], [9.406, 7.885, 24.54], [10.09, 7.01, 16.228], [0.342, 7.886, 23.015], [5.593, 7.884, 23.02], [3.006, 6.134, 24.116], [3.005, 2.636, 24.118], [4.155, 7.884, 24.544], [5.276, 6.092, 20.163], [3.006, 9.633, 24.118], [6.998, 2.635, 22.537], [6.962, 0.885, 24.49], [3.773, 8.451, 17.912], [10.338, 10.128, 14.795], [1.634, 8.506, 14.32], [4.867, 6.787, 18.165], [3.468, 2.864, 13.153], [4.947, 1.706, 17.182], [8.957, 4.144, 17.335], [0.563, 4.698, 15.443], [4.495, 4.133, 17.39], [6.67, 4.221, 16.143], [2.193, 7.998, 16.656], [2.834, 1.059, 20.315], [4.422, 9.746, 19.279], [7.18, 5.312, 13.736], [9.107, 9.818, 12.655], [9.173, 3.989, 13.21], [7.61, 6.962, 17.279]]}, "structure_after_r2SCAN": {"cell_angstrom": [10.5, 10.5, 30.0], "elements": "O O O Si O Si Si Si O O O O O O Si O Si Si O O O O O O Si O Si O O Si Si Si O Si O O O Si Si O O O O O O O O Si O O O Si O Si O O O O O O Si O Si O Si O Si O Si O Si O O O O O O O Hf O O O O O O Hf Hf Hf O Hf O Hf O O Hf O O O O O O O O O O Hf O O Hf O O O O Hf O Hf Hf O O O O Hf O Hf O O Hf O O O Hf Hf O O Hf Hf Hf Hf O Hf Hf O O Hf O Sr O Sr O O Ba Sr O O Ba O Ba Sr O Ba", "tags": "1010001111111110011110001100010101011111001110111010111000000010011100001121121121221222111112221212112112221122111122222121122111112122222122211111111111111111", "positions_angstrom": [[5.684, 7.435, 11.699], [4.009, 0.845, 6.051], [2.42, 1.162, 14.32], [4.506, 9.771, 6.166], [3.148, 3.468, 6.518], [2.521, 4.906, 7.115], [3.598, 4.85, 10.021], [8.85, 2.988, 9.559], [8.116, 2.615, 16.392], [10.417, 6.081, 11.125], [7.23, 1.392, 12.407], [1.158, 9.887, 12.075], [2.607, 5.694, 10.961], [7.718, 6.287, 10.572], [6.35, 0.628, 13.608], [4.399, 2.02, 8.411], [7.486, 9.611, 6.357], [3.9, 1.793, 9.952], [5.142, 1.53, 14.138], [2.892, 0.548, 10.26], [8.703, 7.48, 12.762], [7.993, 0.663, 6.216], [10.472, 0.589, 6.6], [8.596, 8.468, 5.943], [5.228, 9.009, 11.611], [5.157, 5.232, 10.303], [9.773, 7.464, 6.499], [3.448, 8.718, 5.455], [9.188, 4.302, 8.628], [0.798, 1.219, 14.479], [3.411, 1.947, 7.114], [7.959, 4.096, 17.038], [0.634, 7.739, 5.609], [10.217, 3.244, 12.338], [2.069, 1.305, 7.772], [10.57, 1.866, 13.134], [1.584, 6.472, 13.28], [9.064, 7.005, 11.298], [1.29, 5.685, 11.945], [7.38, 3.01, 10.24], [2.666, 6.396, 6.407], [0.243, 10.16, 8.996], [5.877, 9.733, 12.88], [3.271, 3.271, 10.369], [1.17, 4.066, 12.341], [9.349, 5.873, 6.426], [5.779, 9.659, 10.202], [2.272, 9.656, 10.993], [9.466, 8.381, 10.46], [8.902, 1.745, 8.494], [5.164, 1.689, 10.938], [9.834, 4.478, 7.14], [1.689, 8.436, 9.983], [6.461, 2.55, 11.505], [9.907, 2.818, 10.775], [1.863, 9.152, 7.295], [10.144, 7.732, 8.076], [6.03, 9.548, 5.584], [9.42, 3.087, 6.334], [0.948, 4.583, 7.289], [9.185, 1.55, 6.894], [3.348, 5.159, 8.472], [6.109, 6.542, 10.389], [7.209, 9.273, 7.92], [2.166, 7.961, 6.18], [7.407, 10.734, 14.758], [0.165, 8.586, 9.381], [5.882, 3.716, 12.405], [1.078, 0.036, 7.656], [4.611, 9.432, 7.764], [5.838, 8.989, 8.718], [5.655, 7.423, 9.107], [10.869, 10.158, 18.315], [1.073, 3.275, 18.469], [2.415, 5.184, 24.35], [7.534, 10.358, 17.984], [5.057, 10.404, 16.307], [4.854, 1.675, 24.4], [3.869, 1.669, 15.895], [0.677, 8.55, 20.806], [2.45, 3.437, 22.393], [10.211, 7.157, 18.797], [2.414, 1.684, 24.346], [7.667, 8.678, 24.351], [6.351, 1.8, 20.743], [6.292, 5.178, 22.877], [1.043, 5.181, 22.874], [8.96, 6.927, 23.974], [2.702, 1.156, 17.482], [7.774, 3.421, 20.306], [4.137, 5.909, 19.831], [9.31, 7.282, 20.564], [3.62, 9.024, 11.698], [4.857, 5.177, 24.401], [6.291, 1.676, 22.878], [10.104, 1.68, 24.402], [0.522, 2.2, 15.77], [2.452, 10.429, 22.392], [3.431, 3.625, 15.476], [10.107, 5.179, 24.4], [2.872, 8.55, 19.137], [1.892, 6.186, 18.178], [10.423, 3.432, 22.584], [7.166, 3.882, 18.454], [8.686, 9.16, 20.336], [8.958, 10.427, 23.976], [10.428, 10.432, 22.587], [5.175, 3.427, 22.587], [7.004, 10.478, 19.985], [7.77, 6.875, 19.344], [7.702, 6.929, 22.391], [10.426, 6.929, 22.581], [1.147, 5.478, 20.698], [2.521, 6.865, 20.194], [6.139, 8.677, 20.789], [6.838, 1.037, 16.597], [8.957, 3.429, 23.977], [5.176, 10.426, 22.584], [7.703, 10.423, 22.393], [7.666, 5.181, 24.347], [2.416, 8.678, 24.344], [0.829, 1.556, 17.624], [2.452, 6.926, 22.388], [1.248, 8.162, 17.64], [1.064, 1.405, 20.709], [5.177, 6.927, 22.584], [1.04, 1.682, 22.877], [9.237, 4.807, 20.219], [8.787, 1.411, 19.961], [6.468, 5.016, 20.811], [10.29, 10.486, 20.287], [10.735, 5.018, 18.903], [10.108, 8.677, 24.397], [10.834, 7.557, 16.047], [1.043, 8.678, 22.872], [6.295, 8.676, 22.877], [3.707, 6.926, 23.973], [3.706, 3.428, 23.975], [4.856, 8.676, 24.401], [5.953, 6.861, 19.999], [3.708, 10.425, 23.975], [7.7, 3.427, 22.394], [7.663, 1.678, 24.347], [4.368, 9.173, 17.829], [10.629, 10.295, 14.722], [1.869, 8.688, 14.278], [5.494, 7.544, 18.04], [3.562, 3.093, 13.046], [5.377, 2.395, 17.001], [9.435, 4.794, 17.257], [0.937, 4.982, 15.414], [4.832, 4.781, 17.351], [7.05, 5.168, 16.197], [2.828, 8.698, 16.522], [3.605, 1.779, 20.262], [5.114, 10.48, 19.15], [7.179, 5.461, 13.668], [9.281, 10.002, 12.75], [9.156, 4.146, 13.066], [8.23, 7.709, 17.051]]}, "run_times": ["melt and quench of 2 cells with the learned potential PET-MAD, 64 runs (160 atoms): 2,020 to 5,320 s each on 4 vCPUs (AMD EPYC, Intel Xeon).", "r²SCAN relaxation, 127 runs (160 atoms): 115 to 1,219 s each on 16 vCPUs (AMD EPYC, Intel Xeon).", "HSE06 single point, 4 runs (160 atoms): 393 to 486 s each on 16 vCPUs (AMD EPYC)."]}